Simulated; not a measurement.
{"formula": "SrY8", "space_group": "Fmmm", "property": "a calculation that gave no result", "of": {"calculation": "magnetocrystalline anisotropy", "settings": {"functional": "r2SCAN", "self-consistent": false}}, "method": {"name": "magnetocrystalline anisotropy, for the crystal as relaxed in r²SCAN", "program": "dft"}, "notes": ["The remaining notes are on the crystal's structure and ground state.", "r²SCAN can give a metal moments that are too large, or that the real one lacks, and can choose the wrong order."], "structure": {"cell": {"a": 5.299, "b": 14.756, "c": 16.218}, "sites": [["Sr", "4a", 0, 0, 0], ["Y", "8h", 0, 0.3254, 0], ["Y", "8i", 0, 0, 0.3242], ["Y", "16m", 0, 0.1719, 0.1688]], "relaxed_in": "r²SCAN", "starting_structure": "a calculated one from the Alexandria database"}, "ground_state": {"method": "r²SCAN", "program": "dft", "energy_above_hull_meV_per_atom": 115, "magnetic_order": "ferromagnetic"}, "notes_on_the_results": {"notes": ["The anisotropy is not settled, since the spins' response to spin–orbit coupling could not be solved.", "The remaining notes are on the crystal's structure and ground state.", "The crystal's relaxation began in space group I4/mmm with 9 atoms in the primitive cell, and didn't keep that symmetry."]}, "run_times": {"this_calculation": ["r²SCAN single point with force-theorem magnetic anisotropy, stopped by an error (9 atoms, 192 k-points, spin-polarised): 65 s on 16 vCPUs (AMD EPYC)."]}}